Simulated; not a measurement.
{"material": "β-Al₀.₇₅In₀.₂₅GaO₃/β-Al₀.₅In₀.₅GaO₃ on β-Al₀.₇₅In₀.₂₅GaO₃(001)", "family": "junctions of β-Ga₂O₃'s alloys", "design": {"substrate": "beta-Al0.75In0.25GaO3", "face": "001", "first": "beta-Al0.75In0.25GaO3", "second": "beta-Al0.5In0.5GaO3"}, "junction": "β-Al₀.₇₅In₀.₂₅GaO₃/β-Al₀.₅In₀.₅GaO₃ on β-Al₀.₇₅In₀.₂₅GaO₃(001)", "structure": "β-gallia", "substrate": "β-Al₀.₇₅In₀.₂₅GaO₃", "face": "(001)", "method": {"program": "dft", "version": "0.2.0 for most permittivities and relaxations of superlattices", "settings": "PAW at 520 eV. Each layer is relaxed in r²SCAN as a strained bulk crystal. Its band edges are those of a dielectric-dependent hybrid, which is PBE0 with its share of exact exchange set once to the inverse of the layer's electronic permittivity in r²SCAN. r²SCAN adds the shifts from a finer k-mesh and from spin–orbit coupling. The potentials at the atoms of an r²SCAN superlattice line up the two layers, whose middles are held while the interfaces relax, and the barriers are the mean of its two interfaces'."}, "check_against_measurements": {"summary": "The barrier for electrons was compared with 10 measured junctions of β-(Al,Ga)₂O₃ on β-Ga₂O₃ (Bhuiyan et al., 2020, 2021 and 2023; Wakabayashi et al., 2018), each a valence offset from photoemission plus measured gaps, with up to 52% Al, which was rounded to eighths. Its mean error was 0.07 eV in a value and 0.12 eV in a change between two junctions, but nine of the ten come from one laboratory and are uncertain by 0.15 to 0.2 eV, and four are on (100), which isn't offered here since its calculated value depends by up to 0.2 eV on where the alloy's cell is cut. The barrier for holes, on which the type of alignment rests, failed its check, and the face's effect, alloys with In or more Al, other substrates and the gaps are unchecked.", "properties": {"barrier for electrons": {"bar": "met", "least_change_taken_as_resolved": "0.2 eV"}}, "failed": {"barrier for holes": "an error in a change of 0.133 eV, against a bar of 0.06 and 0.125 for predicting no change"}}, "warnings": "An alloy is one small ordered cell, the interfaces are undoped, and the atoms don't vibrate. Whether a layer could be grown, or would relax its strain, separate or take another structure, is untested.", "definitions": "The barrier for electrons is the second layer's conduction edge less the first's, and that for holes is the first's valence edge less the second's. Of the four methods, the last is the result, and the only one that the check against measurements speaks of. The substrate only sets the lattice in the plane. Strain is positive under tension, against a lattice that in an alloy is interpolated linearly between calculated ones.", "barriers_from_the_first_layer_into_the_second_eV": {"r²SCAN": {"electrons": -0.431, "holes": -0.103}, "HSE06": {"electrons": -0.44, "holes": -0.124}, "dielectric-dependent hybrid": {"electrons": -0.484, "holes": -0.197}, "that hybrid with spin–orbit coupling": {"electrons": -0.483, "holes": -0.197}}, "calculated_alignment": "straddling (type I)", "layers": [{"material": "β-Al₀.₇₅In₀.₂₅GaO₃", "is_an_ordered_model_of_an_alloy": true, "strains_along_the_cell_vectors_in_the_plane_percent": [0.0, 0.0], "principal_strains_in_the_plane_percent": [0.0, 0.0], "strain_along_the_growth_percent": 0.18, "mean_bonds_A": {"In–O": 2.134, "Al–O": 1.952, "Ga–O in tetrahedra": 1.848}, "electronic_permittivity_r2scan": 3.5, "share_of_exact_exchange": 0.286, "orbitals_of_the_edges_r2scan": {"valence": {"O 2p": 0.982, "Ga 3d": 0.009}, "conduction": {"O 2s": 0.293, "O 2p": 0.071, "In 5s": 0.152, "Al 3s": 0.125, "Ga 4s": 0.345, "Ga 4p": 0.008}}, "gap_eV": {"r²SCAN": 3.298, "HSE06": 4.402, "dielectric-dependent hybrid": 5.495, "that hybrid with spin–orbit coupling": 5.496}, "structure_before_relaxing_A": {"symbols": ["O", "O", "O", "O", "O", "O", "O", "O", "O", "O", "O", "O", "In", "Al", "Al", "Al", "Ga", "Ga", "Ga", "Ga"], "cell": [[12.268, 0.0, 0.0], [0.0, 3.037, 0.0], [-1.343098, 0.0, 5.632068]], "positions": [[1.876479, 0.0, 0.619527], [8.010479, 1.5185, 0.619527], [5.739752, 0.0, 1.447441], [11.873752, 1.5185, 1.447441], [9.558702, 0.0, 2.461214], [3.424702, 1.5185, 2.461214], [1.3662, 0.0, 3.170854], [7.5002, 1.5185, 3.170854], [5.18515, 0.0, 4.184626], [-0.94885, 1.5185, 4.184626], [9.048423, 0.0, 5.01254], [2.914423, 1.5185, 5.01254], [7.675147, 0.0, 1.768469], [1.541147, 1.5185, 1.768469], [3.249755, 0.0, 3.863598], [9.383755, 1.5185, 3.863598], [10.888545, 0.0, 1.154574], [4.754545, 1.5185, 1.154574], [0.036357, 0.0, 4.477494], [6.170357, 1.5185, 4.477494]]}, "structure_after_relaxing_A": {"symbols": ["O", "O", "O", "O", "O", "O", "O", "O", "O", "O", "O", "O", "In", "Al", "Al", "Al", "Ga", "Ga", "Ga", "Ga"], "cell": [[12.268, 0.0, 0.0], [0.0, 3.037, 0.0], [-1.369563, 0.0, 5.642331]], "positions": [[1.861829, 0.0, 0.683848], [8.062135, 1.5185, 0.451186], [5.5535, 0.0, 1.359284], [11.971689, 1.5185, 1.501123], [9.686109, 0.0, 2.592343], [3.311747, 1.5185, 2.449983], [1.364576, 0.0, 3.170517], [7.57182, 1.5185, 3.338657], [5.041604, 0.0, 4.09301], [-0.943006, 1.5185, 4.246213], [9.199362, 0.0, 5.063364], [2.867673, 1.5185, 4.898256], [7.639539, 0.0, 1.792389], [1.513563, 1.5185, 1.808799], [3.178093, 0.0, 3.793542], [9.477558, 1.5185, 3.965351], [10.966855, 0.0, 1.219566], [4.561281, 1.5185, 1.057844], [0.054026, 0.0, 4.528783], [6.044414, 1.5185, 4.409256]]}}, {"material": "β-Al₀.₅In₀.₅GaO₃", "is_an_ordered_model_of_an_alloy": true, "strains_along_the_cell_vectors_in_the_plane_percent": [-1.9, -2.03], "principal_strains_in_the_plane_percent": [-2.03, -1.9], "strain_along_the_growth_percent": 1.69, "mean_bonds_A": {"In–O": 2.13, "Al–O": 1.955, "Ga–O in tetrahedra": 1.841}, "electronic_permittivity_r2scan": 3.63, "share_of_exact_exchange": 0.276, "orbitals_of_the_edges_r2scan": {"valence": {"O 2p": 0.983, "Ga 3d": 0.01}, "conduction": {"O 2s": 0.281, "O 2p": 0.089, "In 5s": 0.232, "In 5p": 0.013, "Al 3s": 0.071, "Ga 4s": 0.302, "Ga 4p": 0.009}}, "gap_eV": {"r²SCAN": 2.764, "HSE06": 3.838, "dielectric-dependent hybrid": 4.814, "that hybrid with spin–orbit coupling": 4.816}, "structure_before_relaxing_A": {"symbols": ["O", "O", "O", "O", "O", "O", "O", "O", "O", "O", "O", "O", "In", "Al", "In", "Al", "Ga", "Ga", "Ga", "Ga"], "cell": [[12.268, 0.0, 0.0], [0.0, 3.037, 0.0], [-1.325217, 0.0, 5.787593]], "positions": [[1.878446, 0.0, 0.636635], [8.012446, 1.5185, 0.636635], [5.744347, 0.0, 1.487411], [11.878347, 1.5185, 1.487411], [9.566516, 0.0, 2.529178], [3.432516, 1.5185, 2.529178], [1.376267, 0.0, 3.258415], [7.510267, 1.5185, 3.258415], [5.198436, 0.0, 4.300182], [-0.935564, 1.5185, 4.300182], [9.064337, 0.0, 5.150958], [2.930337, 1.5185, 5.150958], [7.680762, 0.0, 1.817304], [1.546762, 1.5185, 1.817304], [3.262021, 0.0, 3.970289], [9.396021, 1.5185, 3.970289], [10.892211, 0.0, 1.186457], [4.758211, 1.5185, 1.186457], [0.050573, 0.0, 4.601137], [6.184573, 1.5185, 4.601137]]}, "structure_after_relaxing_A": {"symbols": ["O", "O", "O", "O", "O", "O", "O", "O", "O", "O", "O", "O", "In", "Al", "In", "Al", "Ga", "Ga", "Ga", "Ga"], "cell": [[12.268, 0.0, 0.0], [0.0, 3.037, 0.0], [-1.318909, 0.0, 5.815905]], "positions": [[1.740565, -0.0, 0.638753], [8.183496, 1.5185, 0.593809], [5.615058, 0.0, 1.463606], [11.877447, 1.5185, 1.457066], [9.731438, 0.0, 2.680008], [3.272344, 1.5185, 2.352614], [1.217652, 0.0, 3.135896], [7.676747, 1.5185, 3.463291], [5.334033, 0.0, 4.352298], [-0.928356, 1.5185, 4.358839], [9.208526, 0.0, 5.177152], [2.765594, 1.5185, 5.222096], [7.695673, 0.0, 1.93082], [1.40997, 1.5185, 1.751127], [3.253417, 0.0, 3.885085], [9.539121, 1.5185, 4.064778], [10.893771, 0.0, 1.185313], [4.634358, 1.5185, 1.118779], [0.055319, 0.0, 4.630592], [6.314733, 1.5185, 4.697126]]}}], "superlattice": {"thicknesses_A": {"β-Al₀.₅In₀.₅GaO₃": 14.5, "β-Al₀.₇₅In₀.₂₅GaO₃": 14.1}, "atoms_held": [1, 4, 7, 10, 13, 16, 19, 21, 23, 25, 26, 28, 31, 34, 37, 39, 41, 44, 46, 48, 51, 53, 54, 56, 58, 60, 63, 66, 69, 72, 75, 78, 80, 82, 85, 88, 91, 93, 95, 98], "structure_before_relaxing_A": {"symbols": ["O", "O", "O", "O", "O", "O", "O", "O", "O", "O", "O", "O", "O", "O", "O", "O", "O", "O", "O", "O", "O", "O", "O", "O", "O", "O", "O", "O", "O", "O", "In", "In", "In", "Al", "Al", "Al", "In", "In", "Al", "Al", "Ga", "Ga", "Ga", "Ga", "Ga", "Ga", "Ga", "Ga", "Ga", "Ga", "O", "O", "O", "O", "O", "O", "O", "O", "O", "O", "O", "O", "O", "O", "O", "O", "O", "O", "O", "O", "O", "O", "O", "O", "O", "O", "O", "O", "O", "O", "In", "In", "Al", "Al", "Al", "Al", "Al", "Al", "Al", "Al", "Ga", "Ga", "Ga", "Ga", "Ga", "Ga", "Ga", "Ga", "Ga", "Ga"], "cell": [[12.268, 0.0, 0.0], [0.0, 3.037, 0.0], [5.54682, 0.0, 28.64559]], "positions": [[1.740565, 0.0, 0.638753], [12.689656, 0.0, 6.454658], [11.370747, 0.0, 12.270563], [8.183496, 1.5185, 0.593809], [6.864587, 1.5185, 6.409714], [5.545678, 1.5185, 12.225619], [5.615058, 0.0, 1.463606], [4.296149, 0.0, 7.279511], [2.97724, 0.0, 13.095416], [11.877447, 1.5185, 1.457066], [10.558538, 1.5185, 7.272971], [9.239629, 1.5185, 13.088876], [9.731438, 0.0, 2.680008], [8.412529, 0.0, 8.495913], [7.09362, 0.0, 14.311818], [3.272344, 1.5185, 2.352614], [1.953435, 1.5185, 8.168519], [12.902526, 1.5185, 13.984424], [1.217652, 0.0, 3.135896], [12.166743, 0.0, 8.951801], [7.676747, 1.5185, 3.463291], [6.357838, 1.5185, 9.279196], [5.334033, 0.0, 4.352298], [4.015124, 0.0, 10.168203], [11.339644, 1.5185, 4.358839], [10.020735, 1.5185, 10.174744], [9.208526, 0.0, 5.177152], [7.889617, 0.0, 10.993057], [2.765594, 1.5185, 5.222096], [13.714685, 1.5185, 11.038001], [7.695673, 0.0, 1.93082], [6.376764, 0.0, 7.746725], [5.057855, 0.0, 13.56263], [1.40997, 1.5185, 1.751127], [12.359061, 1.5185, 7.567032], [11.040152, 1.5185, 13.382937], [3.253417, 0.0, 3.885085], [1.934508, 0.0, 9.70099], [9.539121, 1.5185, 4.064778], [8.220212, 1.5185, 9.880683], [10.893771, 0.0, 1.185313], [9.574862, 0.0, 7.001218], [8.255953, 0.0, 12.817123], [4.634358, 1.5185, 1.118779], [3.315449, 1.5185, 6.934684], [14.26454, 1.5185, 12.750589], [12.323319, 0.0, 4.630592], [11.00441, 0.0, 10.446497], [6.314733, 1.5185, 4.697126], [4.995824, 1.5185, 10.513031], [10.147775, 0.0, 18.044776], [8.778212, 0.0, 23.687107], [4.080081, 1.5185, 17.812114], [14.978518, 1.5185, 23.454445], [13.839446, 0.0, 18.720212], [12.469883, 0.0, 24.362543], [7.989635, 1.5185, 18.862051], [6.620072, 1.5185, 24.504382], [5.704055, 0.0, 19.953271], [16.602492, 0.0, 25.595602], [11.597693, 1.5185, 19.810911], [10.22813, 1.5185, 25.453242], [11.020085, 0.0, 14.889114], [9.650522, 0.0, 20.531445], [8.280959, 0.0, 26.173776], [4.959329, 1.5185, 15.057254], [15.857766, 1.5185, 20.699585], [14.488203, 1.5185, 26.341916], [14.697113, 0.0, 15.811607], [13.32755, 0.0, 21.453938], [11.957987, 0.0, 27.096269], [8.712503, 1.5185, 15.96481], [7.34294, 1.5185, 21.607141], [5.973377, 1.5185, 27.249472], [6.586871, 0.0, 16.781961], [5.217308, 0.0, 22.424292], [16.115745, 0.0, 28.066623], [12.523182, 1.5185, 16.616853], [11.153619, 1.5185, 22.259184], [9.784056, 1.5185, 27.901515], [15.925485, 0.0, 19.153317], [14.555922, 0.0, 24.795648], [9.799509, 1.5185, 19.169727], [8.429946, 1.5185, 24.812058], [12.833602, 0.0, 15.512139], [11.464039, 0.0, 21.15447], [10.094476, 0.0, 26.796801], [6.865067, 1.5185, 15.683948], [5.495504, 1.5185, 21.326279], [16.393941, 1.5185, 26.96861], [6.984801, 0.0, 18.580494], [5.615238, 0.0, 24.222825], [12.847227, 1.5185, 18.418772], [11.477664, 1.5185, 24.061103], [9.709535, 0.0, 16.24738], [8.339972, 0.0, 21.889711], [6.970409, 0.0, 27.532042], [3.431923, 1.5185, 16.127853], [14.33036, 1.5185, 21.770184], [12.960797, 1.5185, 27.412515]]}, "structure_after_relaxing_A": {"symbols": ["O", "O", "O", "O", "O", "O", "O", "O", "O", "O", "O", "O", "O", "O", "O", "O", "O", "O", "O", "O", "O", "O", "O", "O", "O", "O", "O", "O", "O", "O", "In", "In", "In", "Al", "Al", "Al", "In", "In", "Al", "Al", "Ga", "Ga", "Ga", "Ga", "Ga", "Ga", "Ga", "Ga", "Ga", "Ga", "O", "O", "O", "O", "O", "O", "O", "O", "O", "O", "O", "O", "O", "O", "O", "O", "O", "O", "O", "O", "O", "O", "O", "O", "O", "O", "O", "O", "O", "O", "In", "In", "Al", "Al", "Al", "Al", "Al", "Al", "Al", "Al", "Ga", "Ga", "Ga", "Ga", "Ga", "Ga", "Ga", "Ga", "Ga", "Ga"], "cell": [[12.268, 0.0, 0.0], [0.0, 3.037, 0.0], [5.54682, 0.0, 28.64559]], "positions": [[1.790906, 0.0, 0.675135], [12.689656, 0.0, 6.454658], [11.403563, 0.0, 12.300814], [8.034357, 1.5185, 0.523565], [6.864587, 1.5185, 6.409714], [5.566653, 1.5185, 12.210673], [5.563358, 0.0, 1.466833], [4.296149, 0.0, 7.279511], [2.949404, 0.0, 13.019391], [11.911457, 1.5185, 1.482801], [10.558538, 1.5185, 7.272971], [9.276197, 1.5185, 13.141231], [9.706252, 0.0, 2.663316], [8.412529, 0.0, 8.495913], [7.064364, 0.0, 14.29694], [3.286172, 1.5185, 2.339566], [1.953435, 1.5185, 8.168519], [12.912981, 1.5185, 14.124273], [1.233236, 0.0, 3.152244], [12.166743, 0.0, 8.951801], [7.66819, 1.5185, 3.446354], [6.357838, 1.5185, 9.279196], [5.338876, 0.0, 4.365586], [4.015124, 0.0, 10.168203], [11.333309, 1.5185, 4.341672], [10.020735, 1.5185, 10.174744], [9.208526, 0.0, 5.177152], [7.910623, 0.0, 11.00704], [2.765594, 1.5185, 5.222096], [13.678137, 1.5185, 11.043018], [7.660188, 0.0, 1.893053], [6.376764, 0.0, 7.746725], [5.018531, 0.0, 13.524539], [1.439202, 1.5185, 1.79391], [12.359061, 1.5185, 7.567032], [11.096287, 1.5185, 13.426995], [3.278762, 0.0, 3.881161], [1.934508, 0.0, 9.70099], [9.52075, 1.5185, 4.062281], [8.220212, 1.5185, 9.880683], [10.921847, 0.0, 1.23484], [9.574862, 0.0, 7.001218], [8.277698, 0.0, 12.829882], [4.614814, 1.5185, 1.042573], [3.315449, 1.5185, 6.934684], [14.196809, 1.5185, 12.784068], [12.323319, 0.0, 4.630592], [11.015219, 0.0, 10.46197], [6.314733, 1.5185, 4.697126], [4.990078, 1.5185, 10.509729], [10.143848, 0.0, 18.034775], [8.778212, 0.0, 23.687107], [4.04408, 1.5185, 17.799396], [14.978518, 1.5185, 23.454445], [13.839446, 0.0, 18.720212], [12.464808, 0.0, 24.373026], [7.989635, 1.5185, 18.862051], [6.621623, 1.5185, 24.504789], [5.704055, 0.0, 19.953271], [16.591605, 0.0, 25.590972], [11.597693, 1.5185, 19.810911], [10.231828, 1.5185, 25.45802], [10.977987, 0.0, 14.831556], [9.650522, 0.0, 20.531445], [8.284415, 0.0, 26.184014], [4.928274, 1.5185, 15.056262], [15.857766, 1.5185, 20.699585], [14.477117, 1.5185, 26.356079], [14.658156, 0.0, 15.767564], [13.32755, 0.0, 21.453938], [11.969603, 0.0, 27.134105], [8.70793, 1.5185, 15.956415], [7.34294, 1.5185, 21.607141], [5.952582, 1.5185, 27.227824], [6.582595, 0.0, 16.771098], [5.217308, 0.0, 22.424292], [16.084066, 0.0, 28.069526], [12.492438, 1.5185, 16.595694], [11.153619, 1.5185, 22.259184], [9.814077, 1.5185, 27.905083], [15.925485, 0.0, 19.153317], [14.55139, 0.0, 24.800081], [9.799509, 1.5185, 19.169727], [8.429527, 1.5185, 24.814859], [12.778191, 0.0, 15.471794], [11.464039, 0.0, 21.15447], [10.107412, 0.0, 26.792645], [6.870411, 1.5185, 15.6629], [5.495504, 1.5185, 21.326279], [16.375183, 1.5185, 26.975471], [6.986312, 0.0, 18.569509], [5.615238, 0.0, 24.222825], [12.841441, 1.5185, 18.402415], [11.477664, 1.5185, 24.061103], [9.703113, 0.0, 16.227151], [8.339972, 0.0, 21.889711], [6.944044, 0.0, 27.52264], [3.391222, 1.5185, 16.117169], [14.33036, 1.5185, 21.770184], [12.976526, 1.5185, 27.461502]]}}, "run_times": ["r²SCAN relaxation of a strained layer in the DFT code, 2 runs (20 atoms): 36 to 50 s each on 16 vCPUs (AMD EPYC, Intel Xeon).", "r²SCAN bands and permittivity of a strained layer in the DFT code, 2 runs (20 atoms): 78 to 128 s each on 16 vCPUs (AMD EPYC, Intel Xeon).", "r²SCAN, HSE06, dielectric-dependent hybrid and spin–orbit levels of a strained layer in the DFT code, 2 runs (20 atoms): 101 to 171 s each on 16 vCPUs (Intel Xeon).", "r²SCAN relaxation of the superlattice (100 atoms): 89 s on 16 vCPUs (AMD EPYC)."]}